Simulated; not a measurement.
{"material": "amorphous Y₀.₅Zr₀.₅O₁.₂₇N₀.₃₂ on 4H-SiC", "family": "amorphous insulators on GaN and silicon carbide", "design": {"channel": "4H-SiC", "host": "Y", "guest": "Zr", "share": 0.5, "nitrogen": 0.2}, "what": "one periodic stack of amorphous Y₀.₅Zr₀.₅O₁.₂₇N₀.₃₂ and 4H-SiC(0001), with two interfaces", "formula": "Y18Zr18C120H24N14O54Si120", "method": "Quenched from the melt with the learned potential PET-MAD, and partly relaxed in r²SCAN with the channel's inner planes held. The barriers use this stack's line-up, HSE06 edges for the channel, and dielectric-dependent PBE0 edges for the vibrating glass. The channel is two mirrored halves, whose backs are capped with hydrogen and face each other across a gap.", "check_against_measurements": {"summary": "Barriers for holes were compared with 18 photoemission values from three groups, mostly of simple oxides on GaN. A change of insulator within one group's values was 0.63 eV off, against 1.03 eV for predicting no change, but among the metal oxides alone it was hardly better than predicting no change. Barriers for electrons failed the same check (1.6 eV off, no better than no change), and oxynitrides, the interface's own dipole and the other properties are unchecked.", "properties": {"barrier for holes": {"bar": "missed, with an error in a change of 0.63 eV, where 0.5 was allowed and predicting no change gives 1.03", "least_change_taken_as_resolved": "0.65 eV"}}, "failed": {"barrier for electrons": "an error in a change of 1.63 eV, against a bar of 0.50 and 1.60 for predicting no change"}}, "known_limit": "Against 12 measured cases on GaN and SiC, ten of this method's conduction edges were within about 0.8 eV, as often high as low. MgO's was about 3 eV too low, and that of an oxide of Al and Ti 1.5 eV too high. So a change in the barrier for electrons between insulators was no better than predicting none.", "caveats": ["By our own rule, a cell is partly crystallised if its cations' strongest Bragg peak is over half a perfect crystal's. Glassy ones have 0.15 to 0.4 of it, and some lie between.", "The hybrid's gaps of these glasses can miss those of real films by about 2 eV either way. Silica's is 9.9 eV against a measured 8.9 (Afanas'ev and Stesmans, 2000), and MgO's barriers on GaN are 2.3 eV for holes and 0.1 for electrons, against a measured 1.2 and 2.8 (Supardan and colleagues, 2019)."], "quench_ps": 13.8, "partly_crystallised": false, "strongest_bragg_peak_of_the_cations": 0.325, "barriers_ev": {"electrons": 0.125, "holes": 1.239}, "r2scan_gap_at_one_k_point_ev": 0.419, "largest_force_left_ev_angstrom": 0.108, "structure_from_learned_potential": {"lattice_angstrom": [[9.228, 5.328, 0.0], [-9.228, 5.328, 0.0], [0.0, 0.0, 44.529]], "sites_fractional": [["Si", 0.0039, 0.5051, 0.6157], ["Si", 0.1653, 0.8381, 0.617], ["Si", 0.9992, 0.0013, 0.6156], ["Si", 0.1648, 0.3348, 0.6138], ["Si", 0.3336, 0.6696, 0.6166], ["Si", 0.3384, 0.1699, 0.617], ["Si", 0.4961, 0.5029, 0.6169], ["Si", 0.6706, 0.8372, 0.6154], ["Si", 0.5013, 0.9999, 0.6159], ["Si", 0.6647, 0.3379, 0.6146], ["Si", 0.8298, 0.6677, 0.6154], ["Si", 0.8334, 0.1705, 0.6144], ["C", 0.1686, 0.6725, 0.6016], ["C", 0.3345, 0.0018, 0.6021], ["C", 0.1687, 0.1668, 0.6023], ["C", 0.3315, 0.5031, 0.601], ["C", 0.5016, 0.8346, 0.6016], ["C", 0.4985, 0.3367, 0.6013], ["C", 0.665, 0.6679, 0.6013], ["C", 0.8356, 0.0045, 0.6009], ["C", 0.6654, 0.169, 0.6014], ["C", 0.8343, 0.503, 0.6013], ["C", 0.9981, 0.8346, 0.6015], ["C", 0.9992, 0.336, 0.6005], ["Si", 0.1672, 0.668, 0.5594], ["Si", 0.3335, 0.0, 0.5595], ["Si", 0.1673, 0.1669, 0.5593], ["Si", 0.3328, 0.5005, 0.559], ["Si", 0.4999, 0.8332, 0.5592], ["Si", 0.4995, 0.3339, 0.5592], ["Si", 0.6661, 0.6666, 0.5592], ["Si", 0.8337, 0.0005, 0.5588], ["Si", 0.666, 0.1668, 0.5589], ["Si", 0.8336, 0.5008, 0.559], ["Si", 0.9996, 0.8333, 0.5592], ["Si", 0.0003, 0.334, 0.5585], ["C", 0.1667, 0.5, 0.5449], ["C", 0.3333, 0.8333, 0.5449], ["C", 0.1667, 1.0, 0.5449], ["C", 0.3333, 0.3333, 0.5449], ["C", 0.5, 0.6667, 0.5449], ["C", 0.5, 0.1667, 0.5449], ["C", 0.6667, 0.5, 0.5449], ["C", 0.8333, 0.8333, 0.5449], ["C", 0.6667, 1.0, 0.5449], ["C", 0.8333, 0.3333, 0.5449], ["C", 0.0, 0.6667, 0.5449], ["C", 0.0, 0.1667, 0.5449], ["Si", 0.1667, 0.5, 0.5023], ["Si", 0.3333, 0.8333, 0.5023], ["Si", 0.1667, 1.0, 0.5023], ["Si", 0.3333, 0.3333, 0.5023], ["Si", 0.5, 0.6667, 0.5023], ["Si", 0.5, 0.1667, 0.5023], ["Si", 0.6667, 0.5, 0.5023], ["Si", 0.8333, 0.8333, 0.5023], ["Si", 0.6667, 1.0, 0.5023], ["Si", 0.8333, 0.3333, 0.5023], ["Si", 0.0, 0.6667, 0.5023], ["Si", 0.0, 0.1667, 0.5023], ["C", 0.1667, 0.6667, 0.4882], ["C", 0.3333, 0.0, 0.4882], ["C", 0.1667, 0.1667, 0.4882], ["C", 0.3333, 0.5, 0.4882], ["C", 0.5, 0.8333, 0.4882], ["C", 0.5, 0.3333, 0.4882], ["C", 0.6667, 0.6667, 0.4882], ["C", 0.8333, 0.0, 0.4882], ["C", 0.6667, 0.1667, 0.4882], ["C", 0.8333, 0.5, 0.4882], ["C", 0.0, 0.8333, 0.4882], ["C", 0.0, 0.3333, 0.4882], ["Si", 0.1667, 0.6667, 0.4458], ["Si", 0.3333, 0.0, 0.4458], ["Si", 0.1667, 0.1667, 0.4458], ["Si", 0.3333, 0.5, 0.4458], ["Si", 0.5, 0.8333, 0.4458], ["Si", 0.5, 0.3333, 0.4458], ["Si", 0.6667, 0.6667, 0.4458], ["Si", 0.8333, 0.0, 0.4458], ["Si", 0.6667, 0.1667, 0.4458], ["Si", 0.8333, 0.5, 0.4458], ["Si", 0.0, 0.8333, 0.4458], ["Si", 0.0, 0.3333, 0.4458], ["C", 1.0, 0.5, 0.4318], ["C", 0.1667, 0.8333, 0.4318], ["C", 0.0, 0.0, 0.4318], ["C", 0.1667, 0.3333, 0.4318], ["C", 0.3333, 0.6667, 0.4318], ["C", 0.3333, 0.1667, 0.4318], ["C", 0.5, 0.5, 0.4318], ["C", 0.6667, 0.8333, 0.4318], ["C", 0.5, 1.0, 0.4318], ["C", 0.6667, 0.3333, 0.4318], ["C", 0.8333, 0.6667, 0.4318], ["C", 0.8333, 0.1667, 0.4318], ["Si", 1.0, 0.5, 0.3892], ["Si", 0.1667, 0.8333, 0.3892], ["Si", 0.0, 0.0, 0.3892], ["Si", 0.1667, 0.3333, 0.3892], ["Si", 0.3333, 0.6667, 0.3892], ["Si", 0.3333, 0.1667, 0.3892], ["Si", 0.5, 0.5, 0.3892], ["Si", 0.6667, 0.8333, 0.3892], ["Si", 0.5, 1.0, 0.3892], ["Si", 0.6667, 0.3333, 0.3892], ["Si", 0.8333, 0.6667, 0.3892], ["Si", 0.8333, 0.1667, 0.3892], ["C", 0.1667, 0.6667, 0.3751], ["C", 0.3333, 0.0, 0.3751], ["C", 0.1667, 0.1667, 0.3751], ["C", 0.3333, 0.5, 0.3751], ["C", 0.5, 0.8333, 0.3751], ["C", 0.5, 0.3333, 0.3751], ["C", 0.6667, 0.6667, 0.3751], ["C", 0.8333, 0.0, 0.3751], ["C", 0.6667, 0.1667, 0.3751], ["C", 0.8333, 0.5, 0.3751], ["C", 0.0, 0.8333, 0.3751], ["C", 0.0, 0.3333, 0.3751], ["H", 0.1667, 0.6667, 0.3511], ["H", 0.3333, 0.0, 0.3511], ["H", 0.1667, 0.1667, 0.3511], ["H", 0.3333, 0.5, 0.3511], ["H", 0.5, 0.8333, 0.3511], ["H", 0.5, 0.3333, 0.3511], ["H", 0.6667, 0.6667, 0.3511], ["H", 0.8333, 0.0, 0.3511], ["H", 0.6667, 0.1667, 0.3511], ["H", 0.8333, 0.5, 0.3511], ["H", 0.0, 0.8333, 0.3511], ["H", 0.0, 0.3333, 0.3511], ["Si", 0.0013, 0.501, 0.9987], ["Si", 0.1673, 0.8371, 0.0005], ["Si", 0.0047, 0.0078, 0.9988], ["Si", 0.1666, 0.3356, 0.0002], ["Si", 0.3359, 0.6706, 0.0004], ["Si", 0.3379, 0.169, 0.9994], ["Si", 0.4987, 0.5009, 0.9996], ["Si", 0.6681, 0.8356, 0.9996], ["Si", 0.4975, 0.0022, 0.0004], ["Si", 0.6702, 0.3371, 0.9973], ["Si", 0.8351, 0.6728, 0.9949], ["Si", 0.8269, 0.1633, 0.9999], ["C", 0.168, 0.6685, 0.0137], ["C", 0.3333, 0.0029, 0.0148], ["C", 0.1716, 0.1712, 0.0136], ["C", 0.3336, 0.5027, 0.0139], ["C", 0.5021, 0.8369, 0.0139], ["C", 0.5034, 0.3367, 0.0129], ["C", 0.6671, 0.6676, 0.0125], ["C", 0.8341, 0.0005, 0.0138], ["C", 0.6641, 0.1695, 0.0137], ["C", 0.8343, 0.5045, 0.0119], ["C", 0.9991, 0.8366, 0.0126], ["C", 0.998, 0.3322, 0.0137], ["Si", 0.1666, 0.6666, 0.0563], ["Si", 0.3332, 0.0008, 0.0568], ["Si", 0.1675, 0.1671, 0.0562], ["Si", 0.3333, 0.5004, 0.0565], ["Si", 0.5006, 0.8341, 0.0565], ["Si", 0.5011, 0.334, 0.056], ["Si", 0.6675, 0.6667, 0.0557], ["Si", 0.8335, 0.9998, 0.0563], ["Si", 0.6663, 0.1678, 0.0562], ["Si", 0.8332, 0.501, 0.0552], ["Si", 0.999, 0.8333, 0.0556], ["Si", 0.9994, 0.3331, 0.0562], ["C", 0.1667, 0.5, 0.0706], ["C", 0.3333, 0.8333, 0.0706], ["C", 0.1667, 1.0, 0.0706], ["C", 0.3333, 0.3333, 0.0706], ["C", 0.5, 0.6667, 0.0706], ["C", 0.5, 0.1667, 0.0706], ["C", 0.6667, 0.5, 0.0706], ["C", 0.8333, 0.8333, 0.0706], ["C", 0.6667, 1.0, 0.0706], ["C", 0.8333, 0.3333, 0.0706], ["C", 0.0, 0.6667, 0.0706], ["C", 0.0, 0.1667, 0.0706], ["Si", 0.1667, 0.5, 0.1131], ["Si", 0.3333, 0.8333, 0.1131], ["Si", 0.1667, 1.0, 0.1131], ["Si", 0.3333, 0.3333, 0.1131], ["Si", 0.5, 0.6667, 0.1131], ["Si", 0.5, 0.1667, 0.1131], ["Si", 0.6667, 0.5, 0.1131], ["Si", 0.8333, 0.8333, 0.1131], ["Si", 0.6667, 1.0, 0.1131], ["Si", 0.8333, 0.3333, 0.1131], ["Si", 0.0, 0.6667, 0.1131], ["Si", 0.0, 0.1667, 0.1131], ["C", 0.1667, 0.6667, 0.1273], ["C", 0.3333, 0.0, 0.1273], ["C", 0.1667, 0.1667, 0.1273], ["C", 0.3333, 0.5, 0.1273], ["C", 0.5, 0.8333, 0.1273], ["C", 0.5, 0.3333, 0.1273], ["C", 0.6667, 0.6667, 0.1273], ["C", 0.8333, 0.0, 0.1273], ["C", 0.6667, 0.1667, 0.1273], ["C", 0.8333, 0.5, 0.1273], ["C", 0.0, 0.8333, 0.1273], ["C", 0.0, 0.3333, 0.1273], ["Si", 0.1667, 0.6667, 0.1696], ["Si", 0.3333, 0.0, 0.1696], ["Si", 0.1667, 0.1667, 0.1696], ["Si", 0.3333, 0.5, 0.1696], ["Si", 0.5, 0.8333, 0.1696], ["Si", 0.5, 0.3333, 0.1696], ["Si", 0.6667, 0.6667, 0.1696], ["Si", 0.8333, 0.0, 0.1696], ["Si", 0.6667, 0.1667, 0.1696], ["Si", 0.8333, 0.5, 0.1696], ["Si", 0.0, 0.8333, 0.1696], ["Si", 0.0, 0.3333, 0.1696], ["C", 1.0, 0.5, 0.1836], ["C", 0.1667, 0.8333, 0.1836], ["C", 0.0, 0.0, 0.1836], ["C", 0.1667, 0.3333, 0.1836], ["C", 0.3333, 0.6667, 0.1836], ["C", 0.3333, 0.1667, 0.1836], ["C", 0.5, 0.5, 0.1836], ["C", 0.6667, 0.8333, 0.1836], ["C", 0.5, 1.0, 0.1836], ["C", 0.6667, 0.3333, 0.1836], ["C", 0.8333, 0.6667, 0.1836], ["C", 0.8333, 0.1667, 0.1836], ["Si", 1.0, 0.5, 0.2262], ["Si", 0.1667, 0.8333, 0.2262], ["Si", 0.0, 0.0, 0.2262], ["Si", 0.1667, 0.3333, 0.2262], ["Si", 0.3333, 0.6667, 0.2262], ["Si", 0.3333, 0.1667, 0.2262], ["Si", 0.5, 0.5, 0.2262], ["Si", 0.6667, 0.8333, 0.2262], ["Si", 0.5, 1.0, 0.2262], ["Si", 0.6667, 0.3333, 0.2262], ["Si", 0.8333, 0.6667, 0.2262], ["Si", 0.8333, 0.1667, 0.2262], ["C", 0.1667, 0.6667, 0.2403], ["C", 0.3333, 0.0, 0.2403], ["C", 0.1667, 0.1667, 0.2403], ["C", 0.3333, 0.5, 0.2403], ["C", 0.5, 0.8333, 0.2403], ["C", 0.5, 0.3333, 0.2403], ["C", 0.6667, 0.6667, 0.2403], ["C", 0.8333, 0.0, 0.2403], ["C", 0.6667, 0.1667, 0.2403], ["C", 0.8333, 0.5, 0.2403], ["C", 0.0, 0.8333, 0.2403], ["C", 0.0, 0.3333, 0.2403], ["H", 0.1667, 0.6667, 0.2644], ["H", 0.3333, 0.0, 0.2644], ["H", 0.1667, 0.1667, 0.2644], ["H", 0.3333, 0.5, 0.2644], ["H", 0.5, 0.8333, 0.2644], ["H", 0.5, 0.3333, 0.2644], ["H", 0.6667, 0.6667, 0.2644], ["H", 0.8333, 0.0, 0.2644], ["H", 0.6667, 0.1667, 0.2644], ["H", 0.8333, 0.5, 0.2644], ["H", 0.0, 0.8333, 0.2644], ["H", 0.0, 0.3333, 0.2644], ["Zr", 0.9106, 0.832, 0.7505], ["O", 0.7031, 0.6825, 0.7219], ["N", 0.1009, 0.7156, 0.9099], ["Zr", 0.5135, 0.1615, 0.9328], ["Zr", 0.831, 0.3529, 0.6777], ["Y", 0.5392, 0.8309, 0.6846], ["Zr", 0.296, 0.8078, 0.9341], ["O", 0.3542, 0.1666, 0.6536], ["O", 0.5829, 0.8755, 0.8414], ["O", 0.9035, 0.2853, 0.712], ["O", 0.6498, 0.2428, 0.8889], ["O", 0.8382, 0.1842, 0.651], ["O", 0.366, 0.2049, 0.8294], ["O", 0.6517, 0.8031, 0.9016], ["N", 0.0264, 0.8079, 0.8228], ["O", 0.2914, 0.5513, 0.84], ["Zr", 0.4271, 0.0826, 0.6857], ["Y", 0.1652, 0.5599, 0.8801], ["O", 0.6666, 0.3292, 0.9593], ["O", 0.354, 0.6834, 0.9626], ["O", 0.845, 0.5995, 0.8687], ["Y", 0.9766, 0.2921, 0.9365], ["N", 0.8377, 0.6846, 0.9556], ["Y", 0.95, 0.5309, 0.7432], ["O", 0.0094, 0.9587, 0.8829], ["Y", 0.1876, 0.7103, 0.814], ["Zr", 0.9782, 0.8231, 0.6804], ["O", 0.9288, 0.9323, 0.7111], ["Y", 0.9218, 0.1034, 0.6882], ["O", 0.6168, 0.2124, 0.7049], ["Zr", 0.7267, 0.1466, 0.7417], ["O", 0.5521, 0.0409, 0.7688], ["O", 0.9997, 0.4913, 0.8294], ["N", 0.4064, 0.4706, 0.7239], ["Y", 0.5228, 0.2025, 0.7963], ["O", 0.1012, 0.1772, 0.8265], ["Zr", 0.2551, 0.2452, 0.7412], ["O", 0.1824, 0.6784, 0.7641], ["O", 0.3898, 0.2016, 0.9042], ["Zr", 0.5831, 0.5744, 0.7582], ["O", 0.7051, 0.9962, 0.7112], ["O", 0.1466, 0.3182, 0.8955], ["Y", 0.6512, 0.0138, 0.8822], ["O", 0.4804, 0.9983, 0.9635], ["Zr", 0.157, 0.0173, 0.8101], ["Y", 0.5061, 0.6647, 0.8636], ["Y", 0.6341, 0.5085, 0.687], ["O", 0.1693, 0.3383, 0.963], ["O", 0.3305, 0.1049, 0.7244], ["Y", 0.3289, 0.3954, 0.8133], ["O", 0.8224, 0.6708, 0.6527], ["O", 0.3567, 0.1765, 0.9621], ["O", 0.5065, 0.9963, 0.653], ["O", 0.8233, 0.0694, 0.772], ["Y", 0.8624, 0.8932, 0.9305], ["O", 0.2198, 0.7759, 0.8584], ["N", 0.4633, 0.6601, 0.775], ["O", 0.7516, 0.7746, 0.7848], ["O", 0.6868, 0.8539, 0.6514], ["Zr", 0.8319, 0.3593, 0.8589], ["O", 0.8079, 0.1488, 0.9639], ["Zr", 0.0399, 0.7874, 0.8718], ["N", 0.0544, 0.779, 0.7229], ["Zr", 0.5123, 0.666, 0.9343], ["Y", 0.6262, 0.8859, 0.7934], ["O", 0.6646, 0.3453, 0.6513], ["O", 0.8167, 0.597, 0.7677], ["O", 0.1509, 0.2311, 0.7037], ["Zr", 0.914, 0.5678, 0.9325], ["Y", 0.5222, 0.3436, 0.8683], ["O", 0.4821, 0.4999, 0.9006], ["O", 0.4545, 0.9711, 0.9085], ["O", 0.9955, 0.9966, 0.6525], ["Y", 0.313, 0.3175, 0.9308], ["Y", 0.2804, 0.4408, 0.6792], ["O", 0.8625, 0.0889, 0.9051], ["O", 0.303, 0.9567, 0.7939], ["O", 0.3585, 0.8775, 0.7068], ["N", 0.1799, 0.3552, 0.7712], ["O", 0.9424, 0.4193, 0.8988], ["Zr", 0.1757, 0.681, 0.6788], ["O", 0.6633, 0.8277, 0.962], ["O", 0.4634, 0.3508, 0.7734], ["N", 0.4842, 0.5025, 0.6544], ["Zr", 0.0087, 0.1487, 0.8706], ["O", 0.0127, 0.0289, 0.9624], ["N", 0.1126, 0.0112, 0.7652], ["Zr", 0.2795, 0.5512, 0.7506], ["O", 0.5576, 0.5326, 0.834], ["O", 0.1759, 0.5442, 0.7107], ["Y", 0.96, 0.259, 0.7996], ["O", 0.3609, 0.6733, 0.9058], ["O", 0.8287, 0.327, 0.7698], ["Y", 0.7935, 0.6126, 0.8183], ["O", 0.4815, 0.4977, 0.962], ["N", 0.0046, 0.4969, 0.9605], ["O", 0.6789, 0.3566, 0.8291], ["N", 0.8525, 0.1844, 0.8477], ["O", 0.1815, 0.8441, 0.9643], ["N", 0.1537, 0.8442, 0.6557], ["Zr", 0.2442, 0.9049, 0.7466], ["N", 0.0114, 0.5051, 0.6537], ["O", 0.8379, 0.515, 0.7017], ["N", 0.3318, 0.6714, 0.6552]]}, "structure_after_r2scan": {"lattice_angstrom": [[9.228, 5.328, 0.0], [-9.228, 5.328, 0.0], [0.0, 0.0, 44.529]], "sites_fractional": [["Si", 0.0004, 0.5023, 0.6169], ["Si", 0.1671, 0.8365, 0.6178], ["Si", 0.9975, 0.998, 0.616], ["Si", 0.1655, 0.3335, 0.6068], ["Si", 0.3318, 0.6668, 0.6172], ["Si", 0.3394, 0.1675, 0.6172], ["Si", 0.4962, 0.4983, 0.6172], ["Si", 0.67, 0.8342, 0.6159], ["Si", 0.5007, 0.9969, 0.6158], ["Si", 0.6638, 0.335, 0.6148], ["Si", 0.8297, 0.6652, 0.6158], ["Si", 0.8319, 0.1651, 0.6147], ["C", 0.1666, 0.6689, 0.6023], ["C", 0.3343, 0.0, 0.6022], ["C", 0.1682, 0.1655, 0.6028], ["C", 0.3321, 0.5015, 0.601], ["C", 0.5006, 0.8313, 0.6019], ["C", 0.4982, 0.3338, 0.6012], ["C", 0.6646, 0.6653, 0.6018], ["C", 0.8349, 0.0014, 0.601], ["C", 0.6656, 0.1667, 0.6017], ["C", 0.8333, 0.5006, 0.6017], ["C", 0.9988, 0.8328, 0.6022], ["C", 0.998, 0.3336, 0.6009], ["Si", 0.1667, 0.6679, 0.5597], ["Si", 0.3338, 0.9997, 0.5596], ["Si", 0.1672, 0.1657, 0.5585], ["Si", 0.3338, 0.5013, 0.5582], ["Si", 0.4996, 0.8328, 0.5594], ["Si", 0.5, 0.3333, 0.5592], ["Si", 0.6663, 0.666, 0.5594], ["Si", 0.833, 0.9994, 0.5589], ["Si", 0.6658, 0.166, 0.5592], ["Si", 0.8336, 0.5008, 0.5593], ["Si", 0.9992, 0.8325, 0.5595], ["Si", 0.9991, 0.3338, 0.558], ["C", 0.1667, 0.5, 0.5449], ["C", 0.3333, 0.8333, 0.5449], ["C", 0.1667, 1.0, 0.5449], ["C", 0.3333, 0.3333, 0.5449], ["C", 0.5, 0.6667, 0.5449], ["C", 0.5, 0.1667, 0.5449], ["C", 0.6667, 0.5, 0.5449], ["C", 0.8333, 0.8333, 0.5449], ["C", 0.6667, 1.0, 0.5449], ["C", 0.8333, 0.3333, 0.5449], ["C", 0.0, 0.6667, 0.5449], ["C", 0.0, 0.1667, 0.5449], ["Si", 0.1667, 0.5, 0.5023], ["Si", 0.3333, 0.8333, 0.5023], ["Si", 0.1667, 1.0, 0.5023], ["Si", 0.3333, 0.3333, 0.5023], ["Si", 0.5, 0.6667, 0.5023], ["Si", 0.5, 0.1667, 0.5023], ["Si", 0.6667, 0.5, 0.5023], ["Si", 0.8333, 0.8333, 0.5023], ["Si", 0.6667, 1.0, 0.5023], ["Si", 0.8333, 0.3333, 0.5023], ["Si", 0.0, 0.6667, 0.5023], ["Si", 0.0, 0.1667, 0.5023], ["C", 0.1667, 0.6667, 0.4882], ["C", 0.3333, 0.0, 0.4882], ["C", 0.1667, 0.1667, 0.4882], ["C", 0.3333, 0.5, 0.4882], ["C", 0.5, 0.8333, 0.4882], ["C", 0.5, 0.3333, 0.4882], ["C", 0.6667, 0.6667, 0.4882], ["C", 0.8333, 0.0, 0.4882], ["C", 0.6667, 0.1667, 0.4882], ["C", 0.8333, 0.5, 0.4882], ["C", 0.0, 0.8333, 0.4882], ["C", 0.0, 0.3333, 0.4882], ["Si", 0.1667, 0.6667, 0.4458], ["Si", 0.3333, 0.0, 0.4458], ["Si", 0.1667, 0.1667, 0.4458], ["Si", 0.3333, 0.5, 0.4458], ["Si", 0.5, 0.8333, 0.4458], ["Si", 0.5, 0.3333, 0.4458], ["Si", 0.6667, 0.6667, 0.4458], ["Si", 0.8333, 0.0, 0.4458], ["Si", 0.6667, 0.1667, 0.4458], ["Si", 0.8333, 0.5, 0.4458], ["Si", 0.0, 0.8333, 0.4458], ["Si", 0.0, 0.3333, 0.4458], ["C", 1.0, 0.5, 0.4318], ["C", 0.1667, 0.8333, 0.4318], ["C", 0.0, 0.0, 0.4318], ["C", 0.1667, 0.3333, 0.4318], ["C", 0.3333, 0.6667, 0.4318], ["C", 0.3333, 0.1667, 0.4318], ["C", 0.5, 0.5, 0.4318], ["C", 0.6667, 0.8333, 0.4318], ["C", 0.5, 1.0, 0.4318], ["C", 0.6667, 0.3333, 0.4318], ["C", 0.8333, 0.6667, 0.4318], ["C", 0.8333, 0.1667, 0.4318], ["Si", 1.0, 0.5, 0.3892], ["Si", 0.1667, 0.8333, 0.3892], ["Si", 0.0, 0.0, 0.3892], ["Si", 0.1667, 0.3333, 0.3892], ["Si", 0.3333, 0.6667, 0.3892], ["Si", 0.3333, 0.1667, 0.3892], ["Si", 0.5, 0.5, 0.3892], ["Si", 0.6667, 0.8333, 0.3892], ["Si", 0.5, 1.0, 0.3892], ["Si", 0.6667, 0.3333, 0.3892], ["Si", 0.8333, 0.6667, 0.3892], ["Si", 0.8333, 0.1667, 0.3892], ["C", 0.1667, 0.6667, 0.3751], ["C", 0.3333, 0.0, 0.3751], ["C", 0.1667, 0.1667, 0.3751], ["C", 0.3333, 0.5, 0.3751], ["C", 0.5, 0.8333, 0.3751], ["C", 0.5, 0.3333, 0.3751], ["C", 0.6667, 0.6667, 0.3751], ["C", 0.8333, 0.0, 0.3751], ["C", 0.6667, 0.1667, 0.3751], ["C", 0.8333, 0.5, 0.3751], ["C", 0.0, 0.8333, 0.3751], ["C", 0.0, 0.3333, 0.3751], ["H", 0.1667, 0.6667, 0.3511], ["H", 0.3333, 0.0, 0.3511], ["H", 0.1667, 0.1667, 0.3511], ["H", 0.3333, 0.5, 0.3511], ["H", 0.5, 0.8333, 0.3511], ["H", 0.5, 0.3333, 0.3511], ["H", 0.6667, 0.6667, 0.3511], ["H", 0.8333, 0.0, 0.3511], ["H", 0.6667, 0.1667, 0.3511], ["H", 0.8333, 0.5, 0.3511], ["H", 0.0, 0.8333, 0.3511], ["H", 0.0, 0.3333, 0.3511], ["Si", 0.0004, 0.4968, 0.9992], ["Si", 0.1675, 0.8345, 0.0007], ["Si", 0.003, 0.0045, 0.9991], ["Si", 0.1663, 0.3327, 0.0006], ["Si", 0.3353, 0.668, 0.0009], ["Si", 0.3374, 0.1658, 0.0002], ["Si", 0.4979, 0.4979, 0.0003], ["Si", 0.667, 0.8317, 0.0], ["Si", 0.4973, 0.999, 0.001], ["Si", 0.6685, 0.3334, 0.998], ["Si", 0.8345, 0.668, 0.9961], ["Si", 0.8254, 0.1603, 0.0006], ["C", 0.1671, 0.6657, 0.0138], ["C", 0.3328, 0.9999, 0.0152], ["C", 0.1706, 0.1679, 0.0137], ["C", 0.3328, 0.5002, 0.0142], ["C", 0.5018, 0.8342, 0.0142], ["C", 0.5026, 0.3342, 0.0134], ["C", 0.6666, 0.6646, 0.013], ["C", 0.8329, 0.9976, 0.0141], ["C", 0.6634, 0.1668, 0.0143], ["C", 0.8337, 0.5006, 0.0124], ["C", 0.9994, 0.8343, 0.0128], ["C", 0.9976, 0.329, 0.014], ["Si", 0.1665, 0.6661, 0.0563], ["Si", 0.333, 0.0002, 0.0569], ["Si", 0.1673, 0.1665, 0.0563], ["Si", 0.333, 0.5, 0.0566], ["Si", 0.5006, 0.8336, 0.0566], ["Si", 0.501, 0.3336, 0.0562], ["Si", 0.6672, 0.6661, 0.0559], ["Si", 0.8332, 0.9991, 0.0563], ["Si", 0.666, 0.1672, 0.0565], ["Si", 0.8329, 0.5001, 0.0555], ["Si", 0.9992, 0.8331, 0.0557], ["Si", 0.9993, 0.3324, 0.0563], ["C", 0.1667, 0.5, 0.0706], ["C", 0.3333, 0.8333, 0.0706], ["C", 0.1667, 1.0, 0.0706], ["C", 0.3333, 0.3333, 0.0706], ["C", 0.5, 0.6667, 0.0706], ["C", 0.5, 0.1667, 0.0706], ["C", 0.6667, 0.5, 0.0706], ["C", 0.8333, 0.8333, 0.0706], ["C", 0.6667, 1.0, 0.0706], ["C", 0.8333, 0.3333, 0.0706], ["C", 0.0, 0.6667, 0.0706], ["C", 0.0, 0.1667, 0.0706], ["Si", 0.1667, 0.5, 0.1131], ["Si", 0.3333, 0.8333, 0.1131], ["Si", 0.1667, 1.0, 0.1131], ["Si", 0.3333, 0.3333, 0.1131], ["Si", 0.5, 0.6667, 0.1131], ["Si", 0.5, 0.1667, 0.1131], ["Si", 0.6667, 0.5, 0.1131], ["Si", 0.8333, 0.8333, 0.1131], ["Si", 0.6667, 1.0, 0.1131], ["Si", 0.8333, 0.3333, 0.1131], ["Si", 0.0, 0.6667, 0.1131], ["Si", 0.0, 0.1667, 0.1131], ["C", 0.1667, 0.6667, 0.1273], ["C", 0.3333, 0.0, 0.1273], ["C", 0.1667, 0.1667, 0.1273], ["C", 0.3333, 0.5, 0.1273], ["C", 0.5, 0.8333, 0.1273], ["C", 0.5, 0.3333, 0.1273], ["C", 0.6667, 0.6667, 0.1273], ["C", 0.8333, 0.0, 0.1273], ["C", 0.6667, 0.1667, 0.1273], ["C", 0.8333, 0.5, 0.1273], ["C", 0.0, 0.8333, 0.1273], ["C", 0.0, 0.3333, 0.1273], ["Si", 0.1667, 0.6667, 0.1696], ["Si", 0.3333, 0.0, 0.1696], ["Si", 0.1667, 0.1667, 0.1696], ["Si", 0.3333, 0.5, 0.1696], ["Si", 0.5, 0.8333, 0.1696], ["Si", 0.5, 0.3333, 0.1696], ["Si", 0.6667, 0.6667, 0.1696], ["Si", 0.8333, 0.0, 0.1696], ["Si", 0.6667, 0.1667, 0.1696], ["Si", 0.8333, 0.5, 0.1696], ["Si", 0.0, 0.8333, 0.1696], ["Si", 0.0, 0.3333, 0.1696], ["C", 1.0, 0.5, 0.1836], ["C", 0.1667, 0.8333, 0.1836], ["C", 0.0, 0.0, 0.1836], ["C", 0.1667, 0.3333, 0.1836], ["C", 0.3333, 0.6667, 0.1836], ["C", 0.3333, 0.1667, 0.1836], ["C", 0.5, 0.5, 0.1836], ["C", 0.6667, 0.8333, 0.1836], ["C", 0.5, 1.0, 0.1836], ["C", 0.6667, 0.3333, 0.1836], ["C", 0.8333, 0.6667, 0.1836], ["C", 0.8333, 0.1667, 0.1836], ["Si", 1.0, 0.5, 0.2262], ["Si", 0.1667, 0.8333, 0.2262], ["Si", 0.0, 0.0, 0.2262], ["Si", 0.1667, 0.3333, 0.2262], ["Si", 0.3333, 0.6667, 0.2262], ["Si", 0.3333, 0.1667, 0.2262], ["Si", 0.5, 0.5, 0.2262], ["Si", 0.6667, 0.8333, 0.2262], ["Si", 0.5, 1.0, 0.2262], ["Si", 0.6667, 0.3333, 0.2262], ["Si", 0.8333, 0.6667, 0.2262], ["Si", 0.8333, 0.1667, 0.2262], ["C", 0.1667, 0.6667, 0.2403], ["C", 0.3333, 0.0, 0.2403], ["C", 0.1667, 0.1667, 0.2403], ["C", 0.3333, 0.5, 0.2403], ["C", 0.5, 0.8333, 0.2403], ["C", 0.5, 0.3333, 0.2403], ["C", 0.6667, 0.6667, 0.2403], ["C", 0.8333, 0.0, 0.2403], ["C", 0.6667, 0.1667, 0.2403], ["C", 0.8333, 0.5, 0.2403], ["C", 0.0, 0.8333, 0.2403], ["C", 0.0, 0.3333, 0.2403], ["H", 0.1667, 0.6667, 0.2644], ["H", 0.3333, 0.0, 0.2644], ["H", 0.1667, 0.1667, 0.2644], ["H", 0.3333, 0.5, 0.2644], ["H", 0.5, 0.8333, 0.2644], ["H", 0.5, 0.3333, 0.2644], ["H", 0.6667, 0.6667, 0.2644], ["H", 0.8333, 0.0, 0.2644], ["H", 0.6667, 0.1667, 0.2644], ["H", 0.8333, 0.5, 0.2644], ["H", 0.0, 0.8333, 0.2644], ["H", 0.0, 0.3333, 0.2644], ["Zr", 0.8998, 0.8067, 0.7501], ["O", 0.699, 0.6692, 0.7229], ["N", 0.0894, 0.699, 0.9107], ["Zr", 0.513, 0.1514, 0.9337], ["Zr", 0.8149, 0.3307, 0.6786], ["Y", 0.5314, 0.8247, 0.6836], ["Zr", 0.2873, 0.7946, 0.9338], ["O", 0.3484, 0.1619, 0.6538], ["O", 0.5764, 0.8549, 0.8415], ["O", 0.8921, 0.2662, 0.7132], ["O", 0.6458, 0.23, 0.8906], ["O", 0.8399, 0.1759, 0.6514], ["O", 0.3564, 0.1837, 0.8292], ["O", 0.6458, 0.7881, 0.9019], ["N", 0.0173, 0.7887, 0.8234], ["O", 0.284, 0.5246, 0.8417], ["Zr", 0.4095, 0.0621, 0.6851], ["Y", 0.1582, 0.5397, 0.8804], ["O", 0.6651, 0.3252, 0.9599], ["O", 0.3524, 0.6788, 0.9633], ["O", 0.8379, 0.5772, 0.8685], ["Y", 0.9741, 0.2763, 0.9369], ["N", 0.8373, 0.6733, 0.957], ["Y", 0.9401, 0.5035, 0.7436], ["O", 0.0001, 0.9372, 0.8842], ["Y", 0.1759, 0.692, 0.8145], ["Zr", 0.9857, 0.8225, 0.68], ["O", 0.93, 0.9197, 0.7115], ["Y", 0.9096, 0.0843, 0.6893], ["O", 0.604, 0.1785, 0.704], ["Zr", 0.7133, 0.1224, 0.7425], ["O", 0.5368, 0.013, 0.7689], ["O", 0.9899, 0.4703, 0.8292], ["N", 0.3984, 0.4542, 0.7246], ["Y", 0.5139, 0.1814, 0.7963], ["O", 0.0912, 0.1564, 0.8271], ["Zr", 0.2424, 0.223, 0.7413], ["O", 0.1731, 0.6582, 0.7644], ["O", 0.3837, 0.1853, 0.905], ["Zr", 0.5754, 0.5524, 0.7585], ["O", 0.6982, 0.9701, 0.7131], ["O", 0.14, 0.2957, 0.8965], ["Y", 0.6451, 0.9947, 0.8826], ["O", 0.4822, 0.9944, 0.9642], ["Zr", 0.146, 0.9971, 0.8101], ["Y", 0.4998, 0.6442, 0.8642], ["Y", 0.6371, 0.5093, 0.6857], ["O", 0.169, 0.3329, 0.9635], ["O", 0.3214, 0.086, 0.7245], ["Y", 0.3232, 0.3779, 0.8133], ["O", 0.8249, 0.6668, 0.6535], ["O", 0.3578, 0.1714, 0.963], ["O", 0.5036, 0.9883, 0.653], ["O", 0.8101, 0.0487, 0.7733], ["Y", 0.8607, 0.8774, 0.9311], ["O", 0.2103, 0.7513, 0.8591], ["N", 0.4505, 0.6267, 0.7782], ["O", 0.7424, 0.7515, 0.7848], ["O", 0.6875, 0.8492, 0.6521], ["Zr", 0.8241, 0.3408, 0.8598], ["O", 0.804, 0.1454, 0.9646], ["Zr", 0.0303, 0.7662, 0.8725], ["N", 0.0464, 0.7549, 0.7216], ["Zr", 0.5076, 0.6572, 0.9352], ["Y", 0.6151, 0.8611, 0.7938], ["O", 0.6611, 0.3407, 0.6516], ["O", 0.8103, 0.5754, 0.7679], ["O", 0.1424, 0.2171, 0.7035], ["Zr", 0.9003, 0.5474, 0.9339], ["Y", 0.5126, 0.3224, 0.8687], ["O", 0.4779, 0.4843, 0.9013], ["O", 0.4505, 0.9564, 0.9092], ["O", 0.9984, 0.996, 0.6528], ["Y", 0.3112, 0.3062, 0.9315], ["Y", 0.2794, 0.4284, 0.6813], ["O", 0.8566, 0.071, 0.9062], ["O", 0.2912, 0.9351, 0.794], ["O", 0.351, 0.86, 0.7072], ["N", 0.1697, 0.3344, 0.7716], ["O", 0.9373, 0.4011, 0.8993], ["Zr", 0.1679, 0.6649, 0.6791], ["O", 0.6618, 0.8185, 0.9625], ["O", 0.4554, 0.3304, 0.7735], ["N", 0.4762, 0.4915, 0.6545], ["Zr", 0.0012, 0.127, 0.8716], ["O", 0.0063, 0.0226, 0.9626], ["N", 0.102, 0.9896, 0.7649], ["Zr", 0.2722, 0.5319, 0.7517], ["O", 0.5518, 0.5114, 0.835], ["O", 0.1723, 0.5303, 0.7109], ["Y", 0.9481, 0.2376, 0.8008], ["O", 0.3516, 0.654, 0.9066], ["O", 0.8086, 0.3012, 0.7708], ["Y", 0.7855, 0.5887, 0.8185], ["O", 0.4799, 0.4921, 0.9628], ["N", 0.0009, 0.4865, 0.961], ["O", 0.6667, 0.3309, 0.8301], ["N", 0.8438, 0.1648, 0.849], ["O", 0.1837, 0.8401, 0.9645], ["N", 0.1652, 0.8441, 0.6569], ["Zr", 0.2375, 0.8854, 0.7468], ["N", 0.9992, 0.4938, 0.6551], ["O", 0.8127, 0.4799, 0.7046], ["N", 0.3261, 0.6574, 0.6557]]}, "definitions": "The barrier for holes is the channel's valence edge less the insulator's, and that for electrons is the insulator's conduction edge less the channel's. By our own rule, the glass's valence edge passes over one filled level for every 20 anions, which in oxides usually puts it 0.2 to 0.7 eV under the highest, and with nitrogen can put it further. Its conduction edge passes over up to as many empty levels that are spread over fewer than ten atoms.", "run_times": ["r²SCAN and HSE06 on the channel's crystal (8 atoms): 8 s on 16 vCPUs (Intel Xeon).", "melt, quench and vibrations of the glass with PET-MAD, 6 runs (99 atoms): 1,512 to 1,624 s each on 4 vCPUs (AMD EPYC).", "r²SCAN relaxation of the glass in the DFT code, 6 runs (99 atoms): 198 to 818 s each on 16 vCPUs (AMD EPYC, Intel Xeon).", "levels of the glass in the DFT code, once with HSE06 and twice with dielectric-dependent PBE0, 6 runs (99 atoms): 198 to 499 s each on 16 vCPUs (AMD EPYC, Intel Xeon).", "melt and quench of the insulator on the channel with PET-MAD, 10 runs (272 atoms): 671 to 1,394 s each on 16 vCPUs (AMD EPYC, Intel Xeon).", "r²SCAN relaxation of the stack in the DFT code, 10 runs (368 atoms): 184 to 492 s each on 16 vCPUs (AMD EPYC, Intel Xeon)."]}